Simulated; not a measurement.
{"formula": "LaYAgAl", "space_group": "F-43m", "property": "plasma frequency and Fermi velocity", "method": {"name": "r²SCAN", "program": "The DFT code and BoltzTraP2 26.3.1", "known_error": "In our tests on 28 metals, its plasma frequencies missed the measured ones by 13% in the median and were mostly too high, most of all in the magnets Fe and FeSn, at 1.7 and 2.6 times the measured."}, "notes": ["BoltzTraP2 interpolated the bands from 1059 irreducible k-points. The sums over the Fermi surface are at 300 K, without spin–orbit coupling. The plasma frequency is Drude's, unscreened. All electrons are taken to have one mean free path λ, which isn't calculated. Correlations that make electrons heavier are left out."], "structure": {"cell": {"a": 7.494}, "sites": [["La", "4a", 0, 0, 0], ["Y", "4b", 0.5, 0.5, 0.5], ["Ag", "4c", 0.25, 0.25, 0.25], ["Al", "4d", 0.75, 0.75, 0.75]], "relaxed_in": "r²SCAN", "starting_structure": "a calculated one from the Alexandria database"}, "values": {"plasma_frequency_eV": 2.12, "rms_fermi_velocity_1e5_m_per_s": 2.2, "resistivity_times_mean_free_path_1e-16_ohm_m2": 27.8}, "ground_state": {"method": "r²SCAN", "program": "dft", "energy_above_hull_meV_per_atom": 64, "magnetic_order": "none"}, "notes_on_the_results": {"notes": ["On their own k-mesh, these sums have 0.94 states per eV and atom at the Fermi level."]}, "run_times": {"this_property": ["r²SCAN single point with band energies, 8 runs (4 atoms, 432 k-points): from 9 s (bands at 35 k-points) to 32 s (bands at 320 k-points) on 4 vCPUs (Intel Xeon), summing to 3.0 min.", "r²SCAN single point with band energies (4 atoms, 432 k-points, bands at 1,059 k-points): 19 s on 16 vCPUs (Intel Xeon).", "BoltzTraP2, band interpolation and Boltzmann transport, 5 runs (4 atoms, 4 bands): from 3 s (35 irreducible k-points) to 18 s (1,059 irreducible k-points) on 4 vCPUs (AMD EPYC), summing to 38 s.", "Together these used 20 vCPU-minutes."]}}